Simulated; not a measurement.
{"material": "amorphous SiO₂/largely crystalline HfO₂ with an oxide layer of Zr, at 10.9×10¹⁴ cations/cm²", "family": "thinner and thicker dipole layers between amorphous silica and largely crystalline hafnia", "design": {"dopant": "Zr", "codopant": null, "share": 50, "cations": 12}, "added_cations_1e14_per_cm2": {"Zr": 10.88}, "method": "Learned potentials made this structure. NEP89 quenched the two films, and PET-MAD relaxed them, and then, with every mass set to 25 u, melted the middle of the stack at 5000 K, held it at 3200 K for 4.5 ps, cooled it to 1400 K in 9 ps and then to 100 K, and relaxed it. r²SCAN at 500 eV (PAW, Γ point, dipole correction) then relaxed it for up to 12 steps, towards 0.12 eV/Å. Atoms tagged 0 stayed where the potentials put them, and those tagged 2 moved as one body. The undoped stacks' and crystalline oxides' values were calculated beforehand in the DFT code, with the same PAW files. A threshold shift is the vacuum step of a blank, which is the same stack with a layer of HfO₂, less this stack's. The blank's layer has as many cations as this one. What HSE06 adds to the blank is taken from a blank with eight. No cell was tested for whether bonds still join the silica to the hafnia.", "check_against_measurements": "At this dose the method failed its check. With La, Al and Y, mean shifts from the blank were 0.37 V off, where predicting no shift gives 0.29, though the three came out in the measured order. From the stack with no layer, which wasn't the check's zero, they were 0.20 V off. The measured values were interpolated or scaled from other doses, and the other elements and quantities are unchecked at this one. No measured shift was compared for Zr.", "limits": "There is no silicon channel, gate metal or fixed charge, and the layer was put at the interface by hand. The potentials have no explicit long-range electrostatics. PET-MAD's energies favour large dipoles more than r²SCAN's do, so it probably exaggerates differences between layers. The slab's free faces can set its gap. The melt's height is fixed by an assumed volume for each oxide, which the added thickness mostly repeats.", "note": "This is one small glass. Its step scatters from glass to glass by 0.6 to 1.2 V, depending on the layer, so only the mean of many is a prediction. A state's shares are as the DFT code divides it among the atoms, and another division would give other shares.", "zero_of_the_shifts": "The blank only adds HfO₂ to HfO₂, which should shift nothing, yet its vacuum step lies 0.41 ± 0.05 V from that of the stack with no layer, for an unknown cause. So the zero of these shifts is unsure by about that much, and those from the blank were mostly more negative than the measured ones. This layer's mean shift is negative from the blank and positive from the stack with no layer, so the calculation doesn't show which way it moves a threshold.", "threshold_shift_of_all_cells_V": {"mean": -0.118, "standard_error": 0.066, "cells": 128, "mean_from_the_stack_with_no_layer": 0.292}, "r2SCAN": {"vacuum_step_hafnia_less_silica_eV": -1.349, "slab_gap_eV": 4.018, "highest_filled_state_shares": {"O": 0.96, "Si": 0.01, "Hf": 0.0, "Zr": 0.03}, "lowest_empty_state_shares": {"O": 0.39, "Si": 0.0, "Hf": 0.14, "Zr": 0.47}, "threshold_shift_V": 0.098, "largest_force_left_eV_per_angstrom": 0.089, "dopants": {"Zr": {"effective_coordination_number": 4.95, "oxygen_bond_angstrom": 2.064, "share_of_its_oxygens_on_Si": 0.41, "share_of_its_oxygens_on_Hf": 0.22}}, "Si_O_Si_bridges": 41, "oxygens_on_one_Si": 14, "O_O_bonds": 0}, "structure_from_the_learned_potentials": {"cell_angstrom": [10.5, 10.5, 31.0], "elements": "O O O O Si O O Si Si Si O O Si O O O O Si Si O O O O O Si Si O Si O O O O O Si Si Si O Si Si Si Si O O O O O O Si O O O O O O O O O O Si Si Si O O Si O O Si O O O Si O O O Hf O O Hf O O O Hf O O Hf O Hf Hf O O O O Hf Hf Hf O O O Hf Hf O O O O O O O Hf Hf Hf Hf O O Hf Hf O O O O Hf O O Hf Hf O Hf O Hf O O O Hf O O O O O O Hf O O O O O O Zr O O Zr Zr O O O Zr O O Zr Zr O O Zr O O O O O O O O O Zr O O O O O Zr Zr Zr Zr", "tags": "010010111110011101101110100110101000000001110010011010100001000001101110212112121222212221121112211222222211111112221111121121121212121222221211111111111111111111111111111111111111", "positions_angstrom": [[6.782, 2.084, 7.678], [3.254, 5.329, 12.296], [2.41, 1.189, 8.475], [6.141, 0.869, 5.438], [0.719, 7.39, 11.745], [6.708, 7.78, 6.706], [5.632, 9.53, 11.509], [1.004, 1.897, 12.407], [9.554, 6.348, 9.363], [5.658, 8.683, 12.876], [0.868, 3.463, 11.985], [4.824, 8.987, 5.559], [7.979, 6.825, 7.124], [8.488, 2.67, 16.521], [4.456, 6.23, 10.147], [0.022, 7.302, 10.268], [10.348, 5.186, 8.36], [2.452, 0.46, 9.939], [3.705, 6.717, 11.531], [9.706, 1.882, 8.08], [1.513, 1.029, 11.144], [0.82, 2.373, 16.69], [1.537, 1.995, 13.962], [5.014, 4.557, 7.875], [5.34, 0.566, 11.204], [10.426, 5.354, 6.744], [1.465, 5.712, 6.292], [8.72, 1.19, 11.886], [2.112, 9.429, 9.52], [2.702, 5.34, 8.57], [8.876, 5.397, 10.492], [10.083, 3.88, 6.188], [10.039, 1.283, 12.827], [9.359, 0.531, 8.915], [7.016, 2.098, 6.065], [4.957, 0.007, 6.166], [5.346, 5.989, 5.616], [6.513, 0.741, 8.535], [1.21, 9.049, 8.198], [5.143, 7.518, 6.226], [9.977, 2.309, 6.534], [5.036, 9.428, 14.146], [9.444, 0.036, 15.069], [7.996, 2.676, 12.152], [9.336, 6.486, 6.249], [7.905, 10.429, 8.553], [3.875, 0.636, 10.607], [2.366, 6.455, 7.443], [0.948, 1.643, 6.199], [0.923, 5.411, 15.711], [6.273, 1.179, 10.048], [7.331, 5.355, 7.314], [0.087, 8.646, 12.54], [8.602, 1.874, 5.725], [3.942, 3.708, 10.32], [1.222, 7.476, 7.988], [6.362, 3.542, 5.665], [3.753, 7.246, 7.089], [2.174, 0.802, 6.879], [4.139, 3.983, 11.949], [5.979, 4.816, 6.595], [10.334, 9.829, 8.474], [5.356, 10.391, 7.764], [4.13, 4.898, 9.191], [1.809, 9.721, 6.851], [2.33, 7.554, 11.49], [6.47, 2.859, 12.82], [3.577, 0.885, 6.058], [9.318, 1.068, 10.417], [5.605, 1.523, 12.462], [0.02, 8.925, 18.158], [8.545, 7.534, 8.444], [7.675, 5.474, 23.735], [7.595, 1.523, 19.852], [2.423, 6.593, 24.032], [2.417, 6.83, 21.887], [8.033, 5.768, 16.382], [9.425, 1.341, 24.033], [9.524, 9.369, 21.448], [7.673, 8.0, 23.543], [9.494, 4.091, 21.159], [4.173, 4.009, 25.132], [4.165, 2.753, 23.549], [5.923, 7.966, 25.495], [2.423, 1.344, 24.033], [7.629, 6.842, 19.97], [5.925, 6.592, 24.027], [4.172, 9.258, 25.13], [2.426, 5.159, 25.562], [9.273, 7.753, 18.236], [2.304, 9.36, 21.742], [0.67, 7.999, 23.546], [7.705, 8.229, 21.487], [2.433, 0.234, 20.308], [4.238, 2.923, 21.411], [5.926, 5.158, 25.556], [0.671, 2.75, 23.551], [5.934, 1.581, 21.826], [5.795, 0.176, 20.037], [5.924, 1.342, 24.032], [9.424, 2.714, 25.504], [2.421, 7.966, 25.501], [5.923, 10.406, 25.558], [2.424, 10.408, 25.56], [4.173, 0.227, 23.74], [7.673, 2.75, 23.548], [2.444, 4.076, 21.701], [9.363, 5.647, 19.896], [7.669, 2.914, 21.35], [0.747, 2.894, 21.326], [4.122, 8.209, 21.457], [7.636, 9.441, 19.804], [5.921, 9.806, 18.086], [0.673, 9.255, 25.131], [7.674, 9.254, 25.129], [9.424, 10.404, 25.56], [5.935, 6.85, 21.892], [2.445, 1.566, 21.879], [5.902, 9.358, 21.591], [9.276, 0.361, 20.072], [9.392, 6.849, 21.843], [7.674, 0.225, 23.742], [2.54, 5.449, 20.169], [5.849, 5.594, 20.219], [9.423, 7.963, 25.498], [0.684, 8.047, 21.408], [4.155, 6.798, 20.044], [7.675, 4.008, 25.128], [0.695, 6.494, 20.038], [9.423, 5.157, 25.558], [4.116, 1.491, 19.933], [0.674, 4.006, 25.135], [0.658, 1.286, 20.03], [5.922, 2.717, 25.5], [2.944, 3.968, 15.717], [0.674, 0.223, 23.74], [0.676, 5.472, 23.742], [2.422, 2.717, 25.505], [9.426, 6.591, 24.029], [4.165, 8.002, 23.546], [9.365, 1.65, 21.852], [4.173, 5.476, 23.741], [6.41, 2.976, 14.404], [7.528, 4.321, 19.441], [5.306, 5.92, 15.14], [10.052, 6.671, 16.391], [0.748, 8.273, 16.891], [4.506, 1.01, 16.063], [9.415, 4.646, 12.3], [5.036, 9.545, 16.146], [5.759, 4.112, 12.073], [7.937, 10.452, 12.452], [1.259, 3.85, 19.508], [4.35, 6.087, 16.884], [3.934, 7.994, 16.667], [9.149, 7.513, 14.844], [4.624, 2.812, 15.39], [1.666, 4.149, 14.009], [6.791, 8.313, 16.158], [2.723, 5.484, 18.029], [9.968, 1.964, 15.318], [5.943, 6.392, 18.153], [3.617, 3.152, 13.239], [7.951, 5.315, 13.355], [0.427, 6.009, 12.614], [6.052, 4.117, 21.647], [4.288, 4.288, 19.899], [10.121, 3.734, 14.202], [7.145, 8.154, 13.314], [4.805, 7.364, 12.491], [9.059, 9.216, 13.698], [9.702, 10.311, 18.166], [4.033, 9.525, 19.895], [5.541, 3.823, 16.937], [9.931, 5.075, 17.97], [0.986, 9.106, 19.512], [1.277, 4.136, 17.429], [7.483, 4.082, 17.343], [7.154, 8.137, 18.11], [7.14, 6.539, 14.676]]}, "structure_after_r2SCAN": {"cell_angstrom": [10.5, 10.5, 31.0], "elements": "O O O O Si O O Si Si Si O O Si O O O O Si Si O O O O O Si Si O Si O O O O O Si Si Si O Si Si Si Si O O O O O O Si O O O O O O O O O O Si Si Si O O Si O O Si O O O Si O O O Hf O O Hf O O O Hf O O Hf O Hf Hf O O O O Hf Hf Hf O O O Hf Hf O O O O O O O Hf Hf Hf Hf O O Hf Hf O O O O Hf O O Hf Hf O Hf O Hf O O O Hf O O O O O O Hf O O O O O O Zr O O Zr Zr O O O Zr O O Zr Zr O O Zr O O O O O O O O O Zr O O O O O Zr Zr Zr Zr", "tags": "010010111110011101101110100110101000000001110010011010100001000001101110212112121222212221121112211222222211111112221111121121121212121222221211111111111111111111111111111111111111", "positions_angstrom": [[6.782, 2.084, 7.678], [3.345, 5.277, 12.298], [2.41, 1.189, 8.475], [6.141, 0.869, 5.438], [0.777, 7.333, 11.687], [6.708, 7.78, 6.706], [5.734, 9.477, 11.379], [1.075, 1.826, 12.348], [9.552, 6.343, 9.35], [5.796, 8.631, 12.75], [0.963, 3.382, 11.895], [4.824, 8.987, 5.559], [7.979, 6.825, 7.124], [8.614, 2.52, 16.319], [4.509, 6.199, 10.14], [0.042, 7.288, 10.234], [10.348, 5.186, 8.36], [2.492, 0.417, 9.91], [3.76, 6.674, 11.523], [9.706, 1.882, 8.08], [1.514, 0.931, 11.093], [0.956, 2.224, 16.561], [1.643, 1.904, 13.876], [5.014, 4.557, 7.875], [5.378, 0.52, 11.174], [10.426, 5.354, 6.744], [1.465, 5.712, 6.292], [8.769, 1.124, 11.883], [2.161, 9.391, 9.487], [2.702, 5.34, 8.57], [8.889, 5.384, 10.478], [10.083, 3.88, 6.188], [10.098, 1.25, 12.802], [9.359, 0.531, 8.915], [7.016, 2.098, 6.065], [4.957, 0.007, 6.166], [5.346, 5.989, 5.616], [6.513, 0.741, 8.535], [1.21, 9.049, 8.198], [5.143, 7.518, 6.226], [9.977, 2.309, 6.534], [5.244, 9.433, 14.013], [9.576, -0.116, 14.99], [8.052, 2.603, 12.102], [9.336, 6.486, 6.249], [7.905, 10.429, 8.553], [3.894, 0.583, 10.63], [2.366, 6.455, 7.443], [0.948, 1.643, 6.199], [1.148, 5.332, 15.528], [6.263, 1.213, 10.029], [7.331, 5.355, 7.314], [0.2, 8.613, 12.479], [8.602, 1.874, 5.725], [3.941, 3.683, 10.282], [1.222, 7.476, 7.988], [6.362, 3.542, 5.665], [3.753, 7.246, 7.089], [2.174, 0.802, 6.879], [4.207, 3.922, 11.895], [5.979, 4.816, 6.595], [10.334, 9.829, 8.474], [5.356, 10.391, 7.764], [4.13, 4.898, 9.191], [1.809, 9.721, 6.851], [2.384, 7.484, 11.43], [6.538, 2.796, 12.764], [3.577, 0.885, 6.058], [9.357, 1.04, 10.416], [5.678, 1.44, 12.448], [0.221, 8.797, 17.855], [8.545, 7.534, 8.444], [7.894, 5.201, 23.472], [7.814, 1.282, 19.61], [2.642, 6.32, 23.769], [2.626, 6.581, 21.64], [8.148, 5.672, 16.221], [9.644, 1.068, 23.77], [9.743, 9.108, 21.194], [7.892, 7.727, 23.28], [9.682, 3.826, 20.966], [4.392, 3.736, 24.869], [4.384, 2.48, 23.286], [6.143, 7.693, 25.232], [2.642, 1.071, 23.77], [7.878, 6.593, 19.696], [6.144, 6.319, 23.764], [4.392, 8.985, 24.867], [2.645, 4.886, 25.299], [9.469, 7.646, 17.942], [2.515, 9.108, 21.459], [0.889, 7.726, 23.283], [7.93, 7.966, 21.224], [2.654, -0.005, 20.032], [4.444, 2.669, 21.155], [6.146, 4.884, 25.293], [0.891, 2.477, 23.288], [6.144, 1.316, 21.573], [6.021, -0.058, 19.812], [6.144, 1.069, 23.769], [9.643, 2.441, 25.241], [2.64, 7.693, 25.238], [6.143, 10.133, 25.296], [2.644, 10.135, 25.297], [4.392, -0.046, 23.477], [7.892, 2.477, 23.285], [2.648, 3.807, 21.468], [9.594, 5.372, 19.699], [7.878, 2.658, 21.106], [0.951, 2.63, 21.09], [4.338, 7.974, 21.204], [7.859, 9.204, 19.559], [6.154, 9.618, 17.86], [0.892, 8.982, 24.868], [7.893, 8.981, 24.866], [9.644, 10.132, 25.297], [6.173, 6.587, 21.63], [2.67, 1.3, 21.617], [6.13, 9.094, 21.341], [9.491, 0.122, 19.827], [9.609, 6.579, 21.588], [7.894, -0.048, 23.479], [2.741, 5.221, 19.978], [6.062, 5.348, 19.976], [9.642, 7.69, 25.235], [0.895, 7.821, 21.145], [4.365, 6.562, 19.811], [7.894, 3.735, 24.865], [0.9, 6.294, 19.783], [9.642, 4.884, 25.295], [4.334, 1.262, 19.665], [0.894, 3.733, 24.872], [0.881, 1.057, 19.784], [6.142, 2.444, 25.237], [3.061, 3.826, 15.616], [0.894, -0.05, 23.478], [0.895, 5.199, 23.479], [2.642, 2.444, 25.242], [9.645, 6.318, 23.766], [4.384, 7.729, 23.283], [9.583, 1.378, 21.595], [4.392, 5.203, 23.478], [6.497, 2.894, 14.345], [7.737, 4.082, 19.203], [5.413, 5.746, 14.975], [10.198, 6.524, 16.168], [0.916, 8.143, 16.569], [4.551, 0.862, 16.016], [9.517, 4.542, 12.212], [5.164, 9.419, 16.012], [5.824, 4.027, 11.985], [7.997, 10.385, 12.449], [1.366, 3.683, 19.312], [4.48, 5.943, 16.724], [4.073, 7.85, 16.486], [9.26, 7.337, 14.63], [4.703, 2.653, 15.306], [1.792, 4.095, 13.899], [6.928, 8.172, 15.921], [2.889, 5.314, 17.87], [10.132, 1.809, 15.185], [6.112, 6.214, 17.94], [3.699, 3.06, 13.155], [8.02, 5.119, 13.264], [0.495, 5.938, 12.522], [6.263, 3.855, 21.394], [4.48, 4.06, 19.677], [10.254, 3.665, 14.129], [7.258, 8.008, 13.116], [4.842, 7.355, 12.466], [9.146, 9.096, 13.62], [9.923, 10.192, 17.898], [4.264, 9.289, 19.651], [5.645, 3.664, 16.818], [10.099, 4.935, 17.721], [1.173, 8.907, 19.225], [1.439, 3.995, 17.242], [7.608, 3.933, 17.119], [7.369, 7.922, 17.856], [7.22, 6.414, 14.505]]}, "run_times": ["melt and quench of 2 cells with the learned potential PET-MAD, 64 runs (180 atoms): 3,702 to 5,894 s each on 4 vCPUs (AMD EPYC, Intel Xeon).", "r²SCAN relaxation, 128 runs (180 atoms): 91 to 1,520 s each on 16 vCPUs (AMD EPYC, Intel Xeon).", "HSE06 single point, 4 runs (180 atoms): 464 to 622 s each on 16 vCPUs (AMD EPYC)."]}